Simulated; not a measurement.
{"material": "Fm-3m Cu(100) on Fm-3m VN(100)", "family": "joints between two conductors", "design": {"substrate": "VN", "film": "Cu", "fit": 1}, "method": "One abrupt interface between two stoichiometric slabs in vacuum, at 0 K, with the film strained to the substrate. Indices are on the axes of each space group's standard setting. Each crystal was relaxed beforehand in r²SCAN+rVV10 in VASP. The learned potential PET-MAD ranked its faces and endings, and with D3 chose the arrangement, and but for magnetic metals and some other magnets set the film's thinning and inner displacements and each slab's far face, which DFT holds as they are. r²SCAN+rVV10 in our DFT code (PAW, 480 eV, dipole correction) relaxed up to 6 Å on each side of the interface, and the same atoms of each slab alone, for up to three pairs of endings. The values are those of the pair with the highest work of separation less the cost of its two cuts, which is the potential's less what the bare slabs gain in DFT.", "check_against_measurements": {"summary": "The works were compared with published values for 30 pairs. The 6 pairs of solid elements, whose values rest on estimated surface energies, were 0.27 J/m² off (root mean square), but the 24 of a metal on a carbide, nitride or boride, mostly measured as liquid drops and then raised by 28% (the median by which the solid metals' calculated surface energies exceed their liquids' measured surface tensions), were 1.3 J/m² too high on average, and their differences hardly beat predicting none (1.15 against 1.26 J/m²). The work functions of 41 faces, nearly all of elements, were 0.31 eV off, and 0.11 eV too low on average. Works between other compounds, and the distance, are unchecked. About a fifth of the library was added after this comparison: most of its magnets, ordered alloys and semimetals, every crystal of over 24 atoms, and those with Pr, Nd or a noble gas.", "properties": {"work of separation": {"bar": "missed, with an error in a change of 1.18 J/m², against a bar of 0.45 and 1.44 for predicting no change", "least_change_taken_as_resolved": "1.45 J/m²"}, "contact potential": {"bar": "missed, with an error in a change of 0.41 eV, against a bar of 0.30 and 0.82 for predicting no change", "least_change_taken_as_resolved": "0.45 eV"}}}, "warnings": ["VN is taken to have no magnetic order, and so has no spin here, whether or not r²SCAN would give it a moment.", "Nothing tests how far the two crystals would react in time, or whether this interface could be grown. Other faces, endings or oxygen contents can give very different values."], "substrate": {"formula": "VN", "space_group": "Fm-3m", "lattice_lengths_A": [4.099, 4.099, 4.099], "face": "(100)", "cells_in_the_ending": 1, "outer_planes_before_relaxing": "VN, VN at 2.0 Å", "on_the_relaxed_bare_face": "each element's outermost atom lies at a depth of 0.0 Å for N and 0.3 Å for V", "bare_work_function_eV": 3.72}, "film": {"formula": "Cu", "space_group": "Fm-3m", "lattice_lengths_A": [3.569, 3.569, 3.569], "face": "(100)", "cells_in_the_ending": 1, "outer_planes_before_relaxing": "Cu, Cu at 1.8 Å", "note": "The lattice lengths are the unstrained crystal's, and the bare levels the strained film's.", "bare_work_function_eV": 4.62}, "fit": "5 cells of Cu(100) on 4 of VN(100), with [031] along [011], in 33.6 Å² and 83 atoms; the film is strained by +2.7% and +2.7% in the plane and −4.1% along its normal", "values": {"work_of_separation_J_per_m2": 1.86, "shortest_distance_across_A": 2.07, "contact_potential_eV": 0.9}, "standard_errors": {}, "definitions": {"work_of_separation_J_per_m2": "The energy to part the interface into two relaxed slabs, with the film still strained.", "shortest_distance_across_A": "The shortest distance between an atom of the substrate and one of the film.", "contact_potential_eV": "The film's work function less the substrate's, on the bare faces that join."}, "search": ["the learned potential PET-MAD, with D3's dispersion, relaxed 32 placings, and has a work of separation of 2.22 J/m² for this one", "VN ends, before relaxing and in one cell of its face, in VN, VN at 2.0 Å"], "other_endings": [], "bonding": "shortest distance across 2.07 Å (Cu–N, the film's atom first); contacts within 1.17 times their covalent radii and 0.7 Å of both atoms' shortest: Cu–N 11.9 per nm² at 2.07–2.13 Å, Cu–V 14.9 per nm² at 2.58–2.68 Å", "structure": {"cell_A": [[5.797, 0.0, 0.0], [0.0, 5.797, 0.0], [0.0, 0.0, 35.84]], "symbols": "V N V N V N V N V N V N V N V N V N V N V N V N V N V N V N V N V N V N V N V N V N V N V N V N Cu Cu Cu Cu Cu Cu Cu Cu Cu Cu Cu Cu Cu Cu Cu Cu Cu Cu Cu Cu Cu Cu Cu Cu Cu Cu Cu Cu Cu Cu Cu Cu Cu Cu Cu", "substrate_atoms": 48, "positions_from_the_learned_potential_A": [[1.45, 1.45, 6.87], [0.0, 2.9, 6.62], [0.0, 5.79, 8.67], [1.45, 1.45, 8.78], [1.45, 1.45, 10.81], [0.0, 0.0, 10.81], [0.11, 5.61, 12.75], [1.56, 1.33, 12.88], [1.52, 1.33, 14.98], [0.1, 5.68, 14.87], [0.19, 5.76, 16.85], [1.67, 1.32, 17.06], [1.45, 4.35, 6.87], [0.0, 0.0, 6.62], [0.0, 2.9, 8.67], [1.45, 4.35, 8.78], [1.45, 4.35, 10.81], [-0.0, 2.9, 10.81], [0.25, 2.89, 12.74], [1.65, 4.3, 12.88], [1.64, 4.31, 14.99], [0.16, 2.88, 14.86], [0.3, 2.69, 16.82], [1.55, 4.23, 17.07], [4.35, 1.45, 6.87], [2.9, 2.9, 6.62], [2.9, 5.79, 8.67], [4.35, 1.45, 8.78], [4.35, 1.45, 10.81], [2.9, -0.0, 10.81], [3.15, 5.78, 12.74], [4.55, 1.4, 12.87], [4.59, 1.44, 15.0], [3.07, 5.78, 14.85], [2.93, 5.6, 16.81], [4.53, 1.39, 16.99], [4.35, 4.35, 6.87], [2.9, 0.0, 6.62], [2.9, 2.9, 8.67], [4.35, 4.35, 8.78], [4.35, 4.35, 10.81], [2.9, 2.9, 10.81], [3.03, 2.7, 12.75], [4.46, 4.23, 12.87], [4.36, 4.26, 14.98], [3.02, 2.78, 14.86], [3.04, 2.88, 16.85], [4.48, 4.29, 17.0], [3.7, 4.65, 29.22], [3.12, 2.91, 27.57], [3.71, 4.65, 25.86], [3.13, 2.91, 24.18], [3.73, 4.64, 22.52], [3.12, 2.92, 20.75], [3.91, 4.59, 19.02], [4.86, 2.33, 29.22], [4.28, 0.59, 27.57], [4.86, 2.34, 25.86], [4.29, 0.6, 24.18], [4.85, 2.31, 22.51], [4.18, 0.6, 20.82], [4.8, 2.17, 19.04], [1.38, 3.49, 29.22], [0.81, 1.75, 27.57], [1.39, 3.49, 25.86], [0.81, 1.75, 24.18], [1.4, 3.52, 22.51], [0.82, 1.86, 20.81], [1.42, 3.67, 19.05], [2.54, 1.17, 29.22], [1.96, 5.23, 27.57], [2.55, 1.18, 25.86], [1.97, 5.23, 24.18], [2.52, 1.19, 22.51], [2.06, 5.22, 20.82], [2.39, 1.2, 19.04], [0.22, 0.02, 29.22], [5.44, 4.07, 27.57], [0.23, 0.02, 25.86], [5.45, 4.07, 24.18], [0.23, 0.02, 22.44], [5.43, 3.98, 20.83], [0.22, 0.03, 19.43]], "relaxed_positions_A": [[1.45, 1.45, 6.87], [0.0, 2.9, 6.62], [0.0, 5.79, 8.67], [1.45, 1.45, 8.78], [1.45, 1.45, 10.81], [0.0, 0.0, 10.81], [-0.0, 5.92, 12.82], [1.52, 1.45, 12.86], [1.36, 1.44, 14.95], [0.0, 5.73, 14.87], [0.05, 5.88, 16.8], [1.54, 1.41, 17.08], [1.45, 4.35, 6.87], [0.0, 0.0, 6.62], [0.0, 2.9, 8.67], [1.45, 4.35, 8.78], [1.45, 4.35, 10.81], [0.0, 2.9, 10.81], [0.01, 2.75, 12.81], [1.38, 4.35, 12.86], [1.54, 4.34, 14.96], [0.0, 2.98, 14.86], [0.13, 2.78, 16.76], [1.37, 4.31, 17.08], [4.35, 1.45, 6.87], [2.9, 2.9, 6.62], [2.9, 5.79, 8.67], [4.35, 1.45, 8.78], [4.35, 1.45, 10.81], [2.9, 0.0, 10.81], [2.9, 5.66, 12.8], [4.26, 1.45, 12.82], [4.48, 1.46, 14.84], [2.89, 5.87, 14.85], [2.78, 5.67, 16.76], [4.39, 1.48, 16.94], [4.35, 4.35, 6.87], [2.9, 0.0, 6.62], [2.9, 2.9, 8.67], [4.35, 4.35, 8.78], [4.35, 4.35, 10.81], [2.9, 2.9, 10.81], [2.9, 3.03, 12.81], [4.43, 4.34, 12.83], [4.21, 4.36, 14.85], [2.9, 2.83, 14.86], [2.86, 2.94, 16.8], [4.32, 4.37, 16.94], [3.56, 4.64, 29.22], [2.98, 2.9, 27.58], [3.56, 4.64, 25.86], [2.98, 2.9, 24.18], [3.58, 4.62, 22.5], [2.99, 2.9, 20.71], [3.77, 4.57, 18.95], [4.72, 2.32, 29.22], [4.14, 0.58, 27.58], [4.72, 2.32, 25.86], [4.14, 0.58, 24.18], [4.7, 2.29, 22.5], [4.06, 0.58, 20.78], [4.64, 2.12, 18.95], [1.24, 3.48, 29.22], [0.66, 1.74, 27.58], [1.24, 3.48, 25.86], [0.66, 1.74, 24.18], [1.26, 3.5, 22.49], [0.65, 1.84, 20.78], [1.26, 3.64, 19.04], [2.4, 1.16, 29.22], [1.82, 5.22, 27.58], [2.4, 1.16, 25.86], [1.82, 5.22, 24.18], [2.38, 1.18, 22.49], [1.93, 5.21, 20.79], [2.25, 1.2, 19.03], [0.08, -0.0, 29.22], [5.3, 4.06, 27.58], [0.08, 0.0, 25.86], [5.3, 4.06, 24.18], [0.09, 0.0, 22.42], [5.28, 3.97, 20.8], [0.09, 0.0, 19.38]], "largest_force_eV_per_A": 0.063}, "run_times": ["structure search with the learned potential PET-MAD and D3 (83 atoms): 131 s on 16 vCPUs (AMD EPYC).", "r²SCAN+rVV10 relaxation of a slab in our DFT code, 4 runs (35 to 83 atoms): 77 to 1,112 s each on 16 vCPUs (AMD EPYC, Intel Xeon).", "r²SCAN+rVV10 single point of a slab in our DFT code, 3 runs (35 to 83 atoms): 43 to 200 s each on 16 vCPUs (Intel Xeon)."]}